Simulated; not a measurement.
{"formula": "SrSe", "space_group": "Fm-3m", "property": "the elastic constants, and the bulk, shear and Young's moduli", "method": {"name": "small strains, starting from the crystal as relaxed in r²SCAN", "program": "VASP 6.6.1", "run_in": "r²SCAN", "as_run": ["VASP strained the relaxed crystal, in r²SCAN."], "in_general": "The cell is strained slightly along each independent direction, its atoms are relaxed, and the elastic constants are read from the stresses, in the ground state's own method and magnetic order. The moduli are Hill's means for a dense polycrystal at 0 K. They say how a perfect crystal gives at first, and nothing of when it yields or breaks. Our DFT code, VASP or ABINIT gives the forces and stresses, and our own scripts fit the constants to them. Outside our DFT code they also relax the atoms, and they correct VASP's stress for its cutoff."}, "notes": ["VASP strained the relaxed crystal, in r²SCAN."], "values": {"bulk_modulus_in_GPa": 45, "shear_modulus_in_GPa": 30, "Young's_modulus_in_GPa": 73}, "structure": {"cell": {"a": 6.275}, "sites": [["Sr", "4a", 0, 0, 0], ["Se", "4b", 0.5, 0.5, 0.5]], "relaxed_in": "r²SCAN", "starting_structure": "a measured one from the Crystallography Open Database"}, "notes_on_the_results": {"notes": ["Elastic constants in GPa (atoms relaxed under strains of about 1%): C₁₁ = 103, C₁₂ = 15.5, C₄₄ = 23.1.", "A polycrystal, by Hill's mean: bulk modulus 44.7 GPa, shear modulus 29.9 GPa, Young's modulus 73.4 GPa, Poisson's ratio 0.23."]}, "run_times": {"this_calculation": ["The learned potential PET-OMat, finite-difference Hessian to precondition DFT's relaxation, 2 runs (2 atoms): 1 s each on 4 vCPUs (AMD EPYC).", "VASP, r²SCAN relaxation in a fixed cell for the elastic constants, 2 runs (2 atoms, 7×7×7 k-mesh, 1 step): 36 to 37 s each on 4 vCPUs (AMD EPYC).", "Together these used 5.0 vCPU-minutes."]}}